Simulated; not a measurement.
{"formula": "SbPF6", "space_group": "Pm", "property": "band gap", "method": {"name": "HSE06, without phonons or spin–orbit coupling, but for the values that name the coupling", "program": "dft"}, "notes": ["The change that spin–orbit coupling makes to the gap is from HSE06 made self-consistent with it.", "Coordinates of k are in the reciprocal axes of the conventional cell."], "caution": "The crystal's structure or ground state is in some doubt; see the notes after the results.", "structure": {"cell": {"a": 4.428, "b": 7.92, "c": 4.208, "beta": 118.69}, "sites": [["Sb", "1a", 0, 0, 0], ["P", "1b", 0.4557, 0.5, 0.4587], ["F", "1a", 0.8952, 0, 0.4393], ["F", "1b", 0.794, 0.5, 0.4208], ["F", "2c", 0.2662, 0.3523, 0.1765], ["F", "2c", 0.6457, 0.1684, 0.8151]], "relaxed_in": "r²SCAN+rVV10", "starting_structure": "a calculated one from the Open Quantum Materials Database"}, "values": {"band_gap_eV": 6.16, "gap_type": "indirect", "valence_top_at": "zone-boundary point k = (0.5, 0, −0.5)", "conduction_bottom_at": "Γ", "least_direct_gap_eV": 6.3, "least_direct_gap_at": "zone-boundary point k = (0.5, 0.5, −0.5)", "band_gap_with_spin_orbit_eV": 6.07, "least_direct_gap_with_spin_orbit_eV": 6.16}, "ground_state": {"method": "r²SCAN+rVV10", "program": "dft", "energy_above_hull_meV_per_atom": 54, "band_gap_eV": 5.09, "band_gap_with_spin_orbit_eV": 5.06, "magnetic_order": "none"}, "notes_on_the_results": {"notes": ["The remaining notes are on the crystal's structure and ground state.", "The crystal's relaxation moved far from the starting structure."], "on_the_method": {"known_error": "In our tests on 19 halides to which it gave over 6 eV, HSE06 was 2 eV narrower than the measured gap on average."}}, "run_times": {"this_property": ["HSE06 single point with band energies, 2 runs (8 atoms): 8 s (32 k-points, bands at 1 k-point) and 11 s (48 k-points, bands at 4 k-points) on 16 vCPUs (AMD EPYC).", "HSE06+SOC single point with band energies (8 atoms, 32 k-points, bands at 1 k-point): 27 s on 16 vCPUs (AMD EPYC).", "Together these used 12 vCPU-minutes."]}}